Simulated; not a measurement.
{"formula": "Sr2CuPoO6", "space_group": "I4/m", "property": "band gap", "method": {"name": "HSE06, without phonons or spin–orbit coupling, but for the values that name the coupling", "program": "dft", "known_error": "In our tests on nine magnetic oxides of copper, HSE06's gap was always wider than the measured one, by 1.4 eV on average."}, "notes": ["The least direct gap is taken within one spin.", "That is with the moments along c, and is only an estimate, since a magnet's band edges may be other states in the two methods.", "The remaining notes are on the crystal's structure and ground state.", "Nearly all the compounds of Po from which the hull is built are copies of like elements' compounds, so a missing competing phase is likelier than usual.", "r²SCAN can choose the wrong magnetic order, or give one to a crystal that really has none."], "caution": "The crystal's structure or ground state is in some doubt; see the notes after the results.", "values": {"band_gap_eV": 1.13, "gap_type": "between opposite spins", "valence_top_at": "Γ", "conduction_bottom_at": "Γ", "least_direct_gap_eV": 1.24, "least_direct_gap_at": "Γ", "band_gap_with_spin_orbit_eV": 1.15, "sizes_of_the_largest_moments_within_atomic_spheres_μB": {"Cu": 0.76}}, "structure": {"cell": {"a": 5.56, "c": 8.564}, "sites": [["Sr", "4d", 0, 0.5, 0.25], ["Cu", "2a", 0, 0, 0], ["Po", "2b", 0, 0, 0.5], ["O", "4e", 0, 0, 0.2614], ["O", "8h", 0.1861, 0.3, 0]], "relaxed_in": "r²SCAN", "starting_structure": "a guess, made by putting other elements into another crystal's structure, with its cell estimated from like compounds, by learned potentials and a fit to DFT's volumes"}, "ground_state": {"method": "r²SCAN", "program": "dft", "energy_above_hull_meV_per_atom": 36, "band_gap_eV": 0.08, "band_gap_with_spin_orbit_eV": 0.09, "magnetic_order": "ferromagnetic"}, "notes_on_the_results": {"notes": ["The valence top is in the minority spin, and the conduction bottom in the other.", "The gap with spin–orbit coupling is HSE06's, plus the 0.02 eV that the coupling adds to the gap in r²SCAN on this structure.", "The coupling changes the ground state's gap by at most a third, and on average narrows its direct gaps by under a third of the least one, so the bands are taken not to be inverted by it.", "The remaining notes are on the crystal's structure and ground state.", "The gap depends on the magnetic order: on the k-points of the final runs in r²SCAN, an order with opposed spins at +4.2 meV per Cu has a gap of about 0.4 eV, where the given order has none.", "The Cu ions lie on a symmetry axis and, by a rough count from the net moment, may have their d level partly filled, and no run started from a Jahn–Teller distortion that alternates from ion to ion. So r²SCAN could have missed a gap that needs such a distortion, or an order of the orbitals or charges."]}, "run_times": {"this_property": ["HSE06 single point with band energies, 2 runs (10 atoms, 4×4×4 k-mesh, spin-polarised): 31 s (bands at 1 k-point) and 58 s (bands at 3 k-points) on 16 vCPUs (Intel Xeon)."]}}